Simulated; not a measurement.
{"formula": "NbNi4Zn5", "space_group": "P4/mmm", "property": "optical response and colour of a metal", "method": {"name": "r²SCAN", "program": "dft", "known_error": "In our tests on 21 metals, its reflectance near 633 nm missed the measured one by 4 percentage points in the median, but by 19 to 28 in copper, TiN and AuAl₂, and in an earlier test by 38 in VN."}, "notes": ["The spectrum is that of independent particles, without local fields or spin–orbit coupling. The free electrons' damping isn't calculated, but taken as 0.1 eV. The transitions between bands are smeared by 0.1 eV, and their lifetimes, which would smooth peaks and dips, are left out.", "A reflectance is a flat surface's at normal incidence, and the colour is that of its mirror reflection in daylight. They and ε are means over polarisations. The film is free-standing and has that mean ε, and the sunlight is AM1.5G. The sphere is far smaller than the wavelength, and a value for a range is a mean over photon energy. The dip is the lowest clear local minimum from 390 to 750 nm, and its place is only rough.", "The lowest plasmon is taken as the first energy at which ε₁ rises through zero with an ε₂ under 2, or under 5 if that zero is sharp. The strongest peak of energy loss can lie far higher. Over 8 eV ε₁ often grazes zero, so the plasmon can be many eV wide, and another zero could have counted. Its energy hasn't been tested against measurement."], "structure": {"cell": {"a": 2.827, "c": 15.545}, "sites": [["Nb", "1a", 0, 0, 0], ["Ni", "2g", 0, 0, 0.2205], ["Ni", "2g", 0, 0, 0.4065], ["Zn", "1d", 0.5, 0.5, 0.5], ["Zn", "2h", 0.5, 0.5, 0.1264], ["Zn", "2h", 0.5, 0.5, 0.3129]], "relaxed_in": "r²SCAN", "starting_structure": "a calculated one from the Alexandria database"}, "values": {"unscreened_plasma_energy_of_free_electrons_eV": 4.56, "least_unscreened_plasma_energy_over_polarisations_eV": 3.97, "polarisation_of_plasmon_and_onset": "across c", "lowest_plasmon_eV": 15.4, "interband_onset_eV": null, "reflectance_percent": {"450 nm": 48, "550 nm": 53, "633 nm": 59, "650 nm": 61}, "permittivity_at_633_nm": {"ε1": -6.6, "ε2": 14}, "dip_in_reflectance": {"wavelength_nm": 490, "reflectance_percent": 43}, "interband_ε2": {"0.5 eV": 78, "0.75 eV": 59, "1 eV": 35, "1.25 eV": 27, "1.5 eV": 22, "2 eV": 14, "3 eV": 11, "5 eV": 8.5}, "plasmonic_quality_−ε1/ε2_at_633_nm": 0.46, "colour_CIELAB": {"L*": 78, "a*": 6, "b*": 5, "C*": 8}, "sunlight_absorbed_by_an_opaque_piece_percent": 37, "daylight_through_a_10_nm_film_percent": 34, "width_of_hyperbolic_range_eV": 0.0, "absorption_of_a_small_sphere_in_water_um2_per_um3": {"400 to 700 nm": 20, "700 to 1350 nm": 4.9}, "mean_interband_ε2_from_800_to_2500_nm": 42}, "ground_state": {"method": "r²SCAN", "program": "dft", "energy_above_hull_meV_per_atom": 42, "magnetic_order": "none", "kind_of_order_is_decided_in_this_method": false}, "notes_on_the_results": {"notes": ["The free electrons' plasma energy is 4.56 eV (4.8 across c and 4.0 along c). The plasmon is given for light polarised across c, where the crystal conducts best. That polarisation's ε₁ first rises through zero at 2.42 eV, but with an ε₂ of 10 that is too damped to count as a plasmon. The lowest zero that is sharp, or has little loss, is the plasmon at 15.40 eV.", "Up to 8 eV, the mean ε₂ of the transitions between bands has local peaks of 14 at 2.8 eV and 14 at 3.9 eV. For light polarised across c, the ε₂ of the transitions between bands is already over 1 at 0.3 eV, the lowest energy that is looked at, so no onset is given. A clear window, in which it stays under 1 just above the plasmon, is looked for only where the plasmon lies under 5 eV.", "Between 0.5 and 5 eV, a small sphere of it in water absorbs with its most prominent peak at 3.30 eV, where its cross-section for each volume is 39 μm² per μm³ and ε is −1.8 + 7.1i for the polarisation that absorbs most. By 5 eV that cross-section has risen further, to 59. The sphere's plasmon needs ε₁ near −3.5 and a small ε₂.", "From 3.93 eV to 4.75 eV, ε₁ is negative for one polarisation and positive for another, and that is the widest of several such stretches. But to count as hyperbolic it has to be larger in size than ε₂ in both, and no such range is 0.05 eV wide. Within that stretch it comes nearest at 4.55 eV, where ε is −2.7 + 8.7i across c and 3.3 + 10i along c."]}, "run_times": {"this_property": ["r²SCAN single point with independent-particle optics (10 atoms, 484 k-points, 242-point k-mesh for the optics, 142 bands, k·p interpolation between the k-points): 1.7 min on 4 vCPUs (AMD EPYC)."]}}